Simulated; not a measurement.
{"formula": "Cu2ZnSnSe4", "space_group": "I-4", "property": "point defect", "of": {"defect": "Zn on Sn's site"}, "method": {"name": "HSE06 supercell at one k-point, with the atoms relaxed from where r²SCAN left them after a search in PBEsol, and corrected for its size, with r²SCAN's changes of energy in a larger supercell of 96 atoms", "program": "VASP 6.6.1, with our DFT code for the band gap and the permittivities, and pydefect 0.10.1 for the correction", "known_error": "This sort of defect wasn't checked systematically, but donors' levels deeper than 0.1 eV were 0.3 eV from measured ones on average, and anion vacancies' 0.5 eV; those tests had no larger supercell, no relaxation in the hybrid and no host whose gap r²SCAN closes."}, "notes": ["Charges from 0 to −2 were calculated, in a supercell of 48 atoms whose images lie 10.7 Å apart. There, at one mean-value k-point, away from Γ, VASP relaxed eight defect structures with PBEsol, and then, with r²SCAN, the best at each charge that the defect held. A relaxation stops, often at its first step in the second functional, once it is predicted to gain under 4 meV more in the first or 8 meV in the second, and that gain is counted. One that runs out of steps may have up to 50 meV left. The size correction (after Kumagai and Oba) uses a static permittivity of 13.8 to 13.9 by axis, from our DFT code's perturbation theory with r²SCAN. That functional gives this crystal a direct gap of only 0.07 eV, so the permittivity is a rough one, from a coarse k-mesh that avoids the points of high symmetry.", "Only the nearest neighbours are listed, so longer bonds may be left out.", "The values leave out spin–orbit coupling.", "The remaining notes are on the crystal's structure and ground state.", "r²SCAN puts Cu's and Ag's filled d levels too high, so such a compound's gap is typically 0.6 to 1.1 eV too narrow, and can close."], "caution": "Some of these results are doubtful; see the notes after them.", "structure": {"cell": {"a": 5.699, "c": 11.383}, "sites": [["Cu", "2a", 0, 0, 0], ["Cu", "2c", 0, 0.5, 0.25], ["Zn", "2b", 0, 0, 0.5], ["Sn", "2d", 0, 0.5, 0.75], ["Se", "8g", 0.2332, 0.2591, 0.1201]], "relaxed_in": "r²SCAN", "starting_structure": "a calculated one from the Materials Project"}, "values": {"host_band_gap_eV": 0.99, "stable_charges": [0, -1, -2], "further_charges_may_be_stable": true, "transition_levels": [{"charges": "0/-1", "above_valence_band_eV": null, "below_conduction_band_eV": null}, {"charges": "-1/-2", "above_valence_band_eV": null, "below_conduction_band_eV": null}]}, "ground_state": {"method": "r²SCAN", "program": "our DFT code", "energy_above_hull_meV_per_atom": 6, "magnetic_order": "none"}, "notes_on_the_results": {"notes": ["VASP then relaxed the perfect cell and four of the defect's structures in HSE06, on the same lattice. The perfect cell's atoms moved by up to 0.03 Å, which gained 0.13 eV, and the defect's structures were given the same moves beforehand. The valence-band top is the perfect cell's highest level, moved by r²SCAN's step from its k-point to the true top. The gap of 0.99 eV is HSE06's by our DFT code on r²SCAN's structure, plus the 0.21 eV by which relaxing widened it at the cell's k-point.", "A carrier is widely spread in the hybrid. In so small a cell its exchange with itself and the size correction then make its level too deep, so that isn't settled. In our tests such acceptors came out 0.15 to 0.35 eV deeper than measured.", "With r²SCAN, VASP also relaxed the states that are stable or nearly so in a larger supercell, of 96 atoms whose images lie 13.4 Å apart, and corrected them likewise. That changed their energies by +0.20 eV at 0, +0.10 eV at −1 and −0.02 eV at −2. HSE06 wasn't run in that cell, and its energies at those charges are given the same changes. A still larger cell might move a level by up to as much again, either way.", "As the Fermi level rises through the gap, the defect's charge goes from 0 to −1, then −2. (0/−1) isn't settled, and came out 0.12 eV above the valence-band top and 0.87 eV below the conduction-band bottom. (−1/−2) isn't settled, and came out 0.42 eV above the valence-band top and 0.57 eV below the conduction-band bottom. No positive state was found to be stable in the gap.", "Counting from the valence-band top, the study from r²SCAN's energies, in HSE06's gap of 0.78 eV on r²SCAN's structure, has (0/−1) not settled; (−1/−2) at 0.19 eV.", "At a charge of −2, it has 4 Se at 2.46 Å, where Sn had 4 Se at 2.56 Å. At a charge of −1, with one unpaired electron, it has 4 Se at 2.45 to 2.48 Å, where Sn had 4 Se at 2.56 Å. At a charge of 0, it has 4 Se at 2.45 to 2.50 Å, where Sn had 4 Se at 2.56 Å.", "The defect's own relaxation in HSE06 gained 0.04 eV at 0, 0.02 eV at −1 and 0.02 eV at −2. At a charge of 0 and −1 a carrier has a wide orbital, which in so small a cell gains up to 0.12 eV too much by exchange with itself, so it may be bound that much less.", "The following capture's numbers are only for information, and aren't settled, since its level isn't. At a charge of −1 the defect can capture an electron from the conduction-band bottom, which frees 0.57 eV. The atoms then move, by 0.8 amu^½ Å in mass-weighted distance, and give 0.05 eV to phonons, so the emission peaks at 0.52 eV. Of that relaxation, 0.03 eV is the correction for the cell's size, mostly for the ions' polarisation beyond it. The motion and its forces are only those within the cell. They relax too little within the cell for the phonons' energy to be told from noise, but by a classical estimate the band is 0.12 eV wide at half its height at 300 K. As it came, that energy is 20 meV, for a Huang–Rhys factor of 2.5, which is only for information. The two states' parabolas cross 1.4 eV up, which is the classical barrier to capture without light. Any error in HSE06's gap passes into these energies.", "No run was made at a positive charge, since the search stops where PBEsol shows no level of the defect's own for more holes, so such a state isn't ruled out."]}, "run_times": {"this_property": ["Our DFT code, r²SCAN single point (8 atoms, 4×4×4 k-mesh): 9 s on 4 vCPUs (AMD EPYC).", "Our DFT code, HSE06 single point with band energies, 2 runs (8 atoms, 75 k-points): 54 s (bands at 1 k-point) and 71 s (bands at 3 k-points) on 16 vCPUs (AMD EPYC).", "Our DFT code, HSE06 single point (8 atoms, 75 k-points): 39 s on 16 vCPUs (AMD EPYC).", "Our DFT code, r²SCAN single point with band energies (8 atoms, 5×5×5 k-mesh, bands at 4 k-points): 10 s on 4 vCPUs (AMD EPYC).", "Our DFT code, r²SCAN DFPT permittivity and Born charges with their ground state (8 atoms, 4×4×4 k-mesh): 3.3 min on 16 vCPUs (AMD EPYC).", "Our DFT code, r²SCAN DFPT Γ-point phonons with their ground state (8 atoms, 4×4×4 k-mesh): 13 min on 16 vCPUs (AMD EPYC).", "pydefect, finite-size charge corrections, 11 runs: 2 to 5 s each on 4 vCPUs, summing to 28 s.", "Its runs, timed or not, include those on the perfect crystal, and the semilocal search for the defect's structures."]}}